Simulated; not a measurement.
{"formula": "ScCuAu", "space_group": "I4mm", "property": "surface energy and work function", "of": {"face": "(0 0 1)", "terminations": ["Cu, with Sc at 1.41 Å beneath it as cut", "Au, with Sc at 1.43 Å beneath it as cut"]}, "method": {"name": "r²SCAN on a slab", "program": "dft", "known_error": "In our r²SCAN tests, work functions were 0.2 eV too low on average and up to 0.7 (37 faces of 16 crystals), and five elements' mean surface energies within 21% of measurement; compounds' are untested."}, "notes": ["The surface stress is rough: in our test on one face of a metal, it went from 0.8 to 1.9 N/m with the mesh and the thickness.", "The cut breaks 34.0 Cu–Au (2.80 Å), 8.5 Sc–Au (2.81 Å) and 8.5 Sc–Cu (2.83 Å) bonds per nm², for the two new faces together.", "The slab's two sides differ, so its energy and stress are their means, and any pair of numbers is in the order of the terminations.", "The slab is bare and stoichiometric. A learned potential (PET-OMat) chose its cut and starting positions, from which r²SCAN relaxed it, with its middle held. A reconstruction may have been missed, and no other thickness was tried.", "The values leave out spin–orbit coupling."], "values": {"mean_surface_energy_J_per_m2": 1.84, "work_function_eV": [4.65, 4.84], "mean_tensile_surface_stress_averaged_over_directions_N_per_m": 1.0, "outer_atoms_move_out_from_slab_middle_A": [{"Cu": -0.05}, {"Au": -0.06}]}, "structure": {"cell": {"a": 3.431, "c": 8.479}, "sites": [["Sc", "2a", 0, 0, 0], ["Cu", "2a", 0, 0, 0.3335], ["Au", "2a", 0, 0, 0.6683]], "relaxed_in": "r²SCAN", "starting_structure": "a calculated one from the Open Quantum Materials Database", "slab": {"atoms": 12, "thickness_A": 17.0, "surface_cell": {"a": 3.43, "b": 3.43, "gamma": 90.0}}}, "ground_state": {"method": "r²SCAN", "program": "dft", "energy_above_hull_meV_per_atom": 9, "magnetic_order": "none"}, "notes_on_the_results": {"notes": ["Another cut of this face gives 1.77 J/m², as the mean of its two sides."]}, "run_times": {"this_property": ["The learned potential PET-OMat, first guess at the structure, which DFT may not use (3 atoms): 9 s on 4 vCPUs (Intel Xeon).", "The learned potential PET-OMat, screening and relaxations of candidate slabs, 3 runs (at most 112 atoms): from 18 s (1 face) to 93 s (12 faces) on 16 vCPUs, summing to 2.2 min.", "r²SCAN relaxation in a fixed cell, 4 runs (cell with vacuum): from 8 s (12 atoms, 121 k-points, 3 steps) to 45 s (15 atoms, 121 k-points, 4 steps) on 16 vCPUs, summing to 91 s.", "r²SCAN single point, 2 runs (cell with vacuum): 30 s (18 atoms, 144 k-points) and 59 s (15 atoms, 256 k-points) on 16 vCPUs (Intel Xeon).", "r²SCAN single point, 5 runs: from 30 s (3 atoms, 16×16×16 k-mesh) to 1.9 min (12 atoms, 256 k-points, cell with vacuum) on 4 vCPUs (Intel Xeon), summing to 6.2 min.", "Together these used 1.8 vCPU-hours.", "These runs were for 4 cuts of its faces together."]}}